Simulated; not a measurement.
{"material": "Pnma IrSi(010) on Fd-3m NdPt₂(111)", "family": "joints between two conductors", "design": {"substrate": "NdPt2", "film": "IrSi", "fit": 1}, "method": "One abrupt interface between two stoichiometric slabs in vacuum, at 0 K, with the film strained to the substrate. Indices are on the axes of each space group's standard setting. Each crystal was relaxed beforehand in r²SCAN+rVV10 in VASP. The learned potential PET-MAD ranked its faces and endings, and with D3 chose the arrangement, and but for magnetic metals and some other magnets set the film's thinning and inner displacements and each slab's far face, which DFT holds as they are. r²SCAN+rVV10 in our DFT code (PAW, 480 eV, dipole correction) relaxed up to 6 Å on each side of the interface, and the same atoms of each slab alone, for up to three pairs of endings. The values are those of the pair with the highest work of separation less the cost of its two cuts, which is the potential's less what the bare slabs gain in DFT.", "check_against_measurements": {"summary": "The works were compared with published values for 30 pairs. The 6 pairs of solid elements, whose values rest on estimated surface energies, were 0.27 J/m² off (root mean square), but the 24 of a metal on a carbide, nitride or boride, mostly measured as liquid drops and then raised by 28% (the median by which the solid metals' calculated surface energies exceed their liquids' measured surface tensions), were 1.3 J/m² too high on average, and their differences hardly beat predicting none (1.15 against 1.26 J/m²). The work functions of 41 faces, nearly all of elements, were 0.31 eV off, and 0.11 eV too low on average. Works between other compounds, and the distance, are unchecked. About a fifth of the library was added after this comparison: most of its magnets, ordered alloys and semimetals, every crystal of over 24 atoms, and those with Pr, Nd or a noble gas.", "properties": {"work of separation": {"bar": "missed, with an error in a change of 1.18 J/m², against a bar of 0.45 and 1.44 for predicting no change", "least_change_taken_as_resolved": "1.45 J/m²"}, "contact potential": {"bar": "missed, with an error in a change of 0.41 eV, against a bar of 0.30 and 0.82 for predicting no change", "least_change_taken_as_resolved": "0.45 eV"}}}, "warnings": ["The 4f electrons of Nd are held in the core, as for a trivalent atom, by pslibrary's PAW files with an added f projector that was set by agreement with VASP.", "Nothing tests how far the two crystals would react in time, or whether this interface could be grown. Other faces, endings or oxygen contents can give very different values."], "substrate": {"formula": "NdPt2", "space_group": "Fd-3m", "lattice_lengths_A": [7.74, 7.74, 7.74], "face": "(111)", "cells_in_the_ending": 1, "outer_planes_before_relaxing": "Pt, Nd at 0.6 Å, Pt₃ at 2.2 Å", "on_the_relaxed_bare_face": "each element's outermost atom lies at a depth of 0.0 Å for Pt and 0.4 Å for Nd", "bare_work_function_eV": 4.01}, "film": {"formula": "IrSi", "space_group": "Pnma", "lattice_lengths_A": [5.529, 3.248, 6.244], "face": "(010)", "cells_in_the_ending": 1, "outer_planes_before_relaxing": "Ir₂Si₂, Ir₂Si₂ at 1.6 Å", "on_the_relaxed_bare_face": "each element's outermost atom lies at a depth of 0.0 Å for Si and 0.2 Å for Ir", "note": "The lattice lengths are the unstrained crystal's, and the bare levels the strained film's.", "bare_work_function_eV": 4.98}, "fit": "3 cells of IrSi(010) on 4 of NdPt₂(111), with [100] along [10-1], in 103.8 Å² and 168 atoms; the film is strained by +1.2% and −1.0% in the plane and +0.5% along its normal", "values": {"work_of_separation_J_per_m2": 3.46, "shortest_distance_across_A": 2.3, "contact_potential_eV": 0.97}, "standard_errors": {"work_of_separation_J_per_m2": 0.05, "contact_potential_eV": 0.16, "shortest_distance_across_A": 0.03}, "definitions": {"work_of_separation_J_per_m2": "The energy to part the interface into two relaxed slabs, with the film still strained.", "shortest_distance_across_A": "The shortest distance between an atom of the substrate and one of the film.", "contact_potential_eV": "The film's work function less the substrate's, on the bare faces that join.", "standard_errors": "Rough allowances for tied endings, a field in a slab, charge in r²SCAN's bands or a semimetal's gap on the k-mesh. They aren't statistical, and leave out the method's own error."}, "search": ["the learned potential PET-MAD, with D3's dispersion, relaxed 30 placings of 3 pairs of endings, and has a work of separation of 3.42 J/m² for this one", "NdPt₂ ends, before relaxing and in one cell of its face, in Pt, Nd at 0.6 Å, Pt₃ at 2.2 Å", "IrSi ends, before relaxing and in one cell of its face, in Ir₂Si₂, Ir₂Si₂ at 1.6 Å", "the potential has no spin, and was given La in place of Nd"], "other_endings": ["in the same DFT with NdPt₂ ending in Nd, Pt at 0.6 Å, Nd at 1.1 Å, Pt₃ at 2.8 Å, which ranks 0.05 J/m² behind: contact potential +1.30 eV and work of separation 3.56 J/m², with a bare work function of 3.68 eV for NdPt₂ and Si–Pt nearest across (its joined cell's furthest atom, of Nd, moved 1.26 Å; less sure, for a rearranged joined cell)", "in the same DFT with NdPt₂ ending in Nd, Pt₃ at 1.7 Å, which ranks 1.17 J/m² behind: contact potential +2.46 eV and work of separation 2.30 J/m², with a bare work function of 2.52 eV for NdPt₂ and Si–Pt nearest across (its joined cell's furthest atom, of Si, moved 0.74 Å)", "another pair of endings ties with the first, in this ranking or in the potential's alone, so its values could have come first"], "bonding": "shortest distance across 2.30 Å (Si–Pt, the film's atom first); contacts within 1.17 times their covalent radii and 0.7 Å of both atoms' shortest: Si–Pt 5.8 per nm² at 2.30–2.50 Å, Ir–Pt 4.8 per nm² at 2.75–3.04 Å, Ir–Nd 7.7 per nm² at 2.79–3.61 Å, Si–Nd 4.8 per nm² at 2.96–3.64 Å", "structure": {"cell_A": [[5.473, 0.0, 0.0], [0.0, 18.959, 0.0], [0.0, 0.0, 40.32]], "symbols": "Nd Pt Pt Pt Nd Pt Nd Pt Pt Pt Nd Pt Nd Pt Pt Pt Nd Pt Nd Pt Pt Pt Nd Pt Nd Pt Pt Pt Nd Pt Nd Pt Pt Pt Nd Pt Nd Pt Pt Pt Nd Pt Nd Pt Pt Pt Nd Pt Nd Pt Pt Pt Nd Pt Nd Pt Pt Pt Nd Pt Nd Pt Pt Pt Nd Pt Nd Pt Pt Pt Nd Pt Ir Ir Si Si Ir Ir Si Si Ir Ir Si Si Ir Ir Si Si Ir Ir Si Si Ir Ir Si Si Ir Ir Si Si Ir Ir Si Si Ir Ir Si Si Ir Ir Si Si Ir Ir Si Si Ir Ir Si Si Ir Ir Si Si Ir Ir Si Si Ir Ir Si Si Ir Ir Si Si Ir Ir Si Si Ir Ir Si Si Ir Ir Si Si Ir Ir Si Si Ir Ir Si Si Ir Ir Si Si Ir Ir Si Si Ir Ir Si Si", "substrate_atoms": 72, "positions_from_the_learned_potential_A": [[2.74, 4.75, 7.17], [1.39, 2.37, 8.7], [4.11, 2.36, 8.69], [0.01, 4.75, 8.69], [2.74, 4.74, 10.46], [5.47, 3.16, 10.98], [2.73, 1.58, 11.54], [4.1, 3.95, 13.24], [1.37, 3.95, 13.24], [0.0, 1.58, 13.24], [2.72, 1.6, 14.97], [2.72, 4.78, 15.53], [5.45, 3.18, 16.09], [4.04, 0.76, 17.74], [1.31, 0.76, 17.74], [2.66, 3.13, 17.74], [5.32, 3.2, 19.37], [2.55, 1.39, 20.12], [5.47, 9.49, 7.17], [4.12, 7.11, 8.7], [1.37, 7.1, 8.69], [2.74, 9.49, 8.69], [0.0, 9.48, 10.46], [2.74, 7.9, 10.98], [5.47, 6.32, 11.54], [1.37, 8.69, 13.24], [4.1, 8.69, 13.24], [2.74, 6.32, 13.24], [0.0, 6.35, 14.99], [0.02, 9.42, 15.48], [2.74, 7.88, 16.29], [1.34, 5.56, 17.84], [4.07, 5.55, 17.81], [5.47, 7.91, 17.81], [2.78, 8.03, 19.91], [5.35, 6.42, 20.17], [2.74, 14.23, 7.17], [1.39, 11.85, 8.7], [4.11, 11.84, 8.69], [0.01, 14.23, 8.69], [2.74, 14.22, 10.46], [5.47, 12.64, 10.98], [2.73, 11.06, 11.54], [4.1, 13.43, 13.24], [1.37, 13.43, 13.24], [0.0, 11.06, 13.24], [2.74, 11.03, 14.94], [2.75, 14.22, 15.45], [0.0, 12.63, 16.23], [4.17, 10.3, 17.67], [1.41, 10.24, 17.72], [2.72, 12.64, 17.66], [0.14, 12.45, 19.93], [2.88, 11.13, 19.82], [5.47, 0.01, 7.17], [4.12, 16.59, 8.7], [1.37, 16.58, 8.69], [2.74, 0.01, 8.69], [0.0, 0.0, 10.46], [2.74, 17.38, 10.98], [5.47, 15.8, 11.54], [1.37, 18.17, 13.24], [4.1, 18.17, 13.24], [2.74, 15.8, 13.24], [5.47, 15.78, 14.93], [5.45, 0.04, 15.47], [2.72, 17.38, 16.09], [1.38, 14.99, 17.67], [4.13, 14.95, 17.71], [5.44, 17.35, 17.65], [2.75, 17.23, 19.49], [0.08, 15.72, 19.87], [1.49, 6.75, 32.98], [4.23, 7.33, 32.98], [2.43, 2.54, 33.15], [5.17, 5.22, 33.15], [1.43, 4.11, 31.73], [4.17, 3.64, 31.73], [0.41, 8.24, 31.58], [3.15, 5.83, 31.59], [1.42, 6.75, 29.95], [4.16, 7.33, 29.95], [2.43, 2.73, 29.98], [5.17, 5.02, 29.98], [1.41, 4.13, 28.34], [4.15, 3.62, 28.34], [0.42, 8.21, 28.34], [3.15, 5.86, 28.34], [1.4, 6.81, 26.72], [4.13, 7.32, 26.71], [2.45, 2.74, 26.73], [5.15, 5.12, 26.73], [1.45, 4.25, 25.16], [4.18, 3.68, 25.14], [0.37, 8.02, 24.93], [3.18, 5.99, 24.94], [1.41, 6.7, 23.16], [4.13, 7.05, 22.97], [2.45, 2.77, 23.58], [5.25, 4.86, 23.33], [1.52, 4.07, 21.81], [4.27, 3.11, 21.93], [0.28, 8.3, 21.65], [3.52, 5.31, 21.46], [1.49, 0.43, 32.98], [4.23, 1.01, 32.98], [2.43, 15.18, 33.15], [5.17, 17.85, 33.15], [1.43, 16.75, 31.73], [4.17, 16.28, 31.73], [0.41, 1.92, 31.58], [3.15, 18.47, 31.59], [1.42, 0.43, 29.95], [4.16, 1.01, 29.95], [2.43, 15.37, 29.98], [5.17, 17.66, 29.98], [1.41, 16.77, 28.34], [4.15, 16.26, 28.34], [0.42, 1.89, 28.34], [3.15, 18.5, 28.34], [1.42, 0.44, 26.76], [4.16, 1.02, 26.79], [2.41, 15.29, 26.73], [5.16, 17.7, 26.74], [1.38, 16.77, 25.16], [4.11, 16.21, 25.15], [0.43, 2.03, 25.22], [3.12, 18.43, 25.24], [1.42, 0.49, 23.73], [4.16, 1.02, 23.82], [2.4, 15.41, 23.43], [5.11, 17.83, 23.62], [1.29, 16.99, 22.1], [4.02, 16.52, 22.07], [0.88, 1.75, 21.84], [3.1, 18.88, 21.98], [1.49, 13.07, 32.98], [4.23, 13.65, 32.98], [2.43, 8.86, 33.15], [5.17, 11.54, 33.15], [1.43, 10.43, 31.73], [4.17, 9.96, 31.73], [0.41, 14.56, 31.58], [3.15, 12.15, 31.59], [1.42, 13.07, 29.95], [4.16, 13.65, 29.95], [2.43, 9.05, 29.98], [5.17, 11.34, 29.98], [1.41, 10.45, 28.34], [4.15, 9.94, 28.34], [0.42, 14.53, 28.34], [3.15, 12.18, 28.34], [1.37, 13.05, 26.71], [4.11, 13.56, 26.65], [2.39, 9.04, 26.65], [5.14, 11.29, 26.64], [1.4, 10.44, 24.97], [4.14, 9.83, 24.97], [0.39, 14.5, 25.08], [3.08, 12.16, 25.02], [1.35, 13.16, 23.26], [4.1, 13.67, 23.33], [2.42, 8.84, 23.39], [5.14, 11.42, 23.42], [1.32, 10.43, 21.99], [4.02, 9.91, 22.01], [0.29, 14.84, 21.97], [3.04, 12.14, 21.89]], "relaxed_positions_A": [[2.74, 4.75, 7.17], [1.39, 2.37, 8.7], [4.11, 2.36, 8.69], [0.01, 4.75, 8.69], [2.74, 4.74, 10.46], [5.47, 3.16, 10.98], [2.73, 1.58, 11.54], [4.1, 3.95, 13.24], [1.37, 3.95, 13.24], [0.0, 1.58, 13.24], [2.72, 1.58, 14.94], [2.71, 4.78, 15.5], [5.46, 3.19, 16.02], [4.05, 0.76, 17.69], [1.33, 0.76, 17.66], [2.67, 3.13, 17.68], [5.33, 3.19, 19.28], [2.56, 1.46, 20.01], [5.47, 9.49, 7.17], [4.12, 7.11, 8.7], [1.37, 7.1, 8.69], [2.74, 9.49, 8.69], [0.0, 9.48, 10.46], [2.74, 7.9, 10.98], [5.47, 6.32, 11.54], [1.37, 8.69, 13.24], [4.1, 8.69, 13.24], [2.74, 6.32, 13.24], [-0.0, 6.34, 14.95], [0.01, 9.43, 15.45], [2.73, 7.9, 16.19], [1.36, 5.57, 17.76], [4.07, 5.53, 17.72], [5.45, 7.91, 17.71], [2.8, 8.05, 19.8], [5.37, 6.4, 20.02], [2.74, 14.23, 7.17], [1.39, 11.85, 8.7], [4.11, 11.84, 8.69], [0.01, 14.23, 8.69], [2.74, 14.22, 10.46], [5.47, 12.64, 10.98], [2.73, 11.06, 11.54], [4.1, 13.43, 13.24], [1.37, 13.43, 13.24], [0.0, 11.06, 13.24], [2.74, 11.05, 14.91], [2.75, 14.23, 15.42], [0.0, 12.63, 16.15], [4.17, 10.3, 17.61], [1.41, 10.24, 17.64], [2.72, 12.65, 17.6], [0.14, 12.41, 19.84], [2.85, 11.11, 19.73], [5.47, 0.01, 7.17], [4.12, 16.59, 8.7], [1.37, 16.58, 8.69], [2.74, 0.01, 8.69], [0.0, 0.0, 10.46], [2.74, 17.38, 10.98], [5.47, 15.8, 11.54], [1.37, 18.17, 13.24], [4.1, 18.17, 13.24], [2.74, 15.8, 13.24], [5.47, 15.78, 14.91], [5.44, 0.05, 15.45], [2.72, 17.37, 16.03], [1.38, 14.98, 17.6], [4.12, 14.96, 17.64], [5.46, 17.36, 17.58], [2.76, 17.23, 19.38], [0.08, 15.74, 19.76], [1.5, 6.74, 32.85], [4.23, 7.33, 32.85], [2.44, 2.54, 33.01], [5.18, 5.21, 33.02], [1.44, 4.11, 31.6], [4.17, 3.64, 31.6], [0.42, 8.24, 31.45], [3.16, 5.83, 31.45], [1.43, 6.74, 29.81], [4.16, 7.33, 29.81], [2.44, 2.73, 29.85], [5.17, 5.02, 29.85], [1.41, 4.13, 28.21], [4.15, 3.62, 28.21], [0.42, 8.21, 28.21], [3.16, 5.86, 28.21], [1.43, 6.78, 26.61], [4.16, 7.35, 26.62], [2.44, 2.7, 26.63], [5.14, 5.15, 26.61], [1.45, 4.24, 25.08], [4.18, 3.66, 25.04], [0.37, 8.06, 24.85], [3.2, 5.97, 24.85], [1.41, 6.69, 23.12], [4.14, 7.06, 22.87], [2.45, 2.77, 23.49], [5.25, 4.88, 23.26], [1.54, 4.09, 21.72], [4.28, 3.14, 21.86], [0.31, 8.26, 21.55], [3.54, 5.33, 21.35], [1.5, 0.42, 32.85], [4.23, 1.01, 32.85], [2.44, 15.18, 33.01], [5.18, 17.85, 33.02], [1.44, 16.75, 31.6], [4.17, 16.28, 31.6], [0.42, 1.92, 31.45], [3.16, 18.47, 31.45], [1.43, 0.42, 29.81], [4.16, 1.01, 29.81], [2.44, 15.37, 29.85], [5.17, 17.66, 29.85], [1.41, 16.77, 28.21], [4.15, 16.26, 28.21], [0.42, 1.89, 28.21], [3.16, 18.5, 28.21], [1.44, 0.43, 26.63], [4.18, 1.02, 26.64], [2.39, 15.28, 26.6], [5.15, 17.69, 26.62], [1.37, 16.78, 25.03], [4.1, 16.2, 25.01], [0.44, 2.03, 25.1], [3.13, 18.42, 25.1], [1.43, 0.47, 23.6], [4.17, 1.03, 23.68], [2.38, 15.39, 23.33], [5.11, 17.82, 23.49], [1.27, 16.97, 21.97], [4.01, 16.5, 21.95], [0.87, 1.78, 21.74], [3.09, 18.85, 21.85], [1.5, 13.06, 32.85], [4.23, 13.65, 32.85], [2.44, 8.86, 33.01], [5.18, 11.53, 33.02], [1.44, 10.43, 31.6], [4.17, 9.96, 31.6], [0.42, 14.56, 31.45], [3.16, 12.15, 31.45], [1.43, 13.06, 29.81], [4.16, 13.65, 29.81], [2.44, 9.05, 29.85], [5.17, 11.34, 29.85], [1.41, 10.45, 28.21], [4.15, 9.94, 28.21], [0.42, 14.53, 28.21], [3.16, 12.18, 28.21], [1.39, 13.04, 26.59], [4.12, 13.59, 26.55], [2.38, 9.02, 26.54], [5.13, 11.32, 26.53], [1.39, 10.44, 24.87], [4.14, 9.83, 24.87], [0.4, 14.5, 24.96], [3.1, 12.16, 24.93], [1.35, 13.15, 23.15], [4.09, 13.66, 23.22], [2.42, 8.84, 23.3], [5.13, 11.41, 23.31], [1.31, 10.39, 21.89], [4.03, 9.86, 21.91], [0.28, 14.81, 21.85], [3.05, 12.09, 21.81]], "largest_force_eV_per_A": 0.037}, "run_times": ["structure search with the learned potential PET-MAD and D3 (168 atoms): 367 s on 16 vCPUs (AMD EPYC).", "r²SCAN+rVV10 relaxation of a slab in our DFT code, 5 runs (72 to 168 atoms): 76 to 2,122 s each on 16 vCPUs (AMD EPYC).", "r²SCAN+rVV10 single point of a slab in our DFT code, 2 runs (168 atoms): 254 to 340 s each on 60 vCPUs (Intel Xeon).", "r²SCAN+rVV10 relaxation of a slab in our DFT code, 2 runs (72 atoms): 1,065 to 1,140 s each on 16 vCPUs (AMD EPYC, Intel Xeon).", "r²SCAN+rVV10 single point of a slab in our DFT code, 2 runs (72 atoms): 294 to 394 s each on 16 vCPUs (AMD EPYC).", "r²SCAN+rVV10 single point of a slab in our DFT code, 3 runs (72 to 168 atoms): 56 to 578 s each on 16 vCPUs (AMD EPYC)."]}